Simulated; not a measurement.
{"formula": "Cs3CaIn2Br9", "space_group": "P-3m1", "property": "relaxed structure and formation energy", "method": {"name": "r²SCAN+rVV10", "program": "dft"}, "notes": ["A learned potential took the relaxation's first steps, and DFT finished it. No distortion of lower symmetry was looked for, except any that an order of spins or orbitals brings, so the crystal may be unstable against one.", "The hull is built from a list of measured and predicted phases of these elements, in the same method. Most of those were relaxed by a learned potential and then loosely by DFT, which in a few left the potential's cell as it was.", "A label such as Cs1 counts that element's sites, in the structure's order.", "The formation energy is relative to bcc Cs, fcc Ca, fcc In and solid Br₂.", "Our list of phases has no other structure of this formula, so none was compared."], "caution": "Some of these results are doubtful; see the notes after them.", "structure": {"cell": {"a": 7.999, "c": 9.778}, "sites": [["Cs", "1a", 0, 0, 0], ["Cs", "2d", "1/3", "2/3", 0.3359], ["Ca", "1b", 0, 0, 0.5], ["In", "2d", "1/3", "2/3", 0.8402], ["Br", "3e", 0.5, 0, 0], ["Br", "6i", 0.1684, 0.8316, 0.6655]], "relaxed_in": "r²SCAN+rVV10", "before_relaxation": {"source": "a calculated one from the Alexandria database", "space_group": "P-3m1", "cell": {"a": 8.172, "c": 9.988}, "sites": [["Cs", "1a", 0, 0, 0], ["Cs", "2d", "1/3", "2/3", 0.3398], ["Ca", "1b", 0, 0, 0.5], ["In", "2d", "1/3", "2/3", 0.841], ["Br", "3e", 0.5, 0, 0], ["Br", "6i", 0.1679, 0.8321, 0.6655]]}}, "values": {"formation_energy_eV_per_atom": -1.662, "energy_above_hull_meV_per_atom": 45, "cohesive_energy_eV_per_atom": 3.21, "band_gap_eV": 0.0, "states_at_fermi_level_per_eV_per_atom": 0.016, "unenhanced_sommerfeld_coefficient_mJ_per_K2_per_mol_of_atoms": 0.04, "density_g_per_cm3": 4.25, "volume_Å3_per_atom": 36.12, "magnetic_order": "none", "dimensions_of_bonding": 3, "is_polar": false, "nearest_neighbours_Å": {"In–Br": 2.79, "Ca–Br": 2.84, "Cs–Br": 3.95}, "neighbours": {"Cs1": "12 Br (6 at 4.00 and 6 at 4.02 Å) [CsBr₁₂ cuboctahedron]", "Cs2": "12 Br (3 at 3.95, 6 at 4.00 and 3 at 4.02 Å) [CsBr₁₂ cuboctahedron]", "Ca": "6 Br at 2.84 Å [CaBr₆ octahedron]", "In": "6 Br (3 at 2.79 and 3 at 2.85 Å) [InBr₆ octahedron]", "Br1": "2 In at 2.79 Å (180° apart) and 4 Cs (2 at 4.00 and 2 at 4.02 Å)", "Br2": "1 Ca at 2.84 Å, 1 In at 2.85 Å and 4 Cs (1 at 3.95, 2 at 4.00 and 1 at 4.02 Å)"}, "lowest_mixture_of_other_formulas": [{"formula": "Cs3In2Br9", "space_group": "P6_3/mmc", "share_of_atoms": 0.622, "formation_energy_eV_per_atom": -1.537, "structure_is_from": "Alexandria"}, {"formula": "CsCaBr3", "space_group": "Pm-3m", "share_of_atoms": 0.333, "formation_energy_eV_per_atom": -2.254, "structure_is_from": "the Materials Project"}, {"formula": "In", "share_of_atoms": 0.044}], "energy_above_that_mixture_meV_per_atom": 45}, "notes_on_the_results": {"notes": ["The states at the Fermi level are averaged over about 0.1 eV. The mesh of k-points doesn't resolve so few, so they and the Sommerfeld coefficient are only rough.", "Through its 6 Br, Ca shares corners with 6 In. Through its 6 Br, In shares corners with 3 Ca and 3 In (In–Br–In 180°). That count leaves out Cs.", "No moments survive from a start with parallel spins.", "It has no gap, as the valence and conduction bands overlap, by at least 0.08 eV.", "Its bands, in r²SCAN+rVV10, touch or overlap only slightly, and that functional can close a real gap."], "on_the_method": {"known_error": "On compounds with a large volume per atom in our tests, it missed measured formation enthalpies by 0.06 eV per atom and volumes by 1.7% on average. Its competing phases and elements may have used any of our builds. Put on one zero, their energies agreed within 0.13 meV per atom in nine of ten, but about one magnetic run in fifty ended in another state."}}, "run_times": {"relaxation_and_ground_state": ["The learned potential PET-MAD, first guess at the structure, which DFT may not use (15 atoms): 11 s on 4 vCPUs (AMD EPYC).", "r²SCAN+rVV10 single point, 3 runs (15 atoms): from 13 s (36 k-points, light settings) to 22 s (18 k-points, spin-polarised) on 4 vCPUs (Intel Xeon), summing to 54 s.", "r²SCAN+rVV10 relaxation, 2 runs (15 atoms, 100 k-points): 9 s (5 steps) and 13 s (2 steps) on 16 vCPUs (Intel Xeon).", "r²SCAN+rVV10 single point with band energies, 2 runs (15 atoms, 4×4×4 k-mesh): 11 s (bands at 8 k-points) and 16 s (bands at 39 k-points) on 16 vCPUs (Intel Xeon).", "Together these used 17 vCPU-minutes."]}}